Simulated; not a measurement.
{"formula": "MgTi2O5", "space_group": "C2/c", "property": "band gap under pressure", "method": {"name": "r²SCAN, from cells of slightly less and more volume with the shape and atoms relaxed, at 0 K", "program": "dft", "known_error": "In our tests of r²SCAN on nine mostly stiff crystals without moments, the gap's dE/d ln V was on average 1.0 eV from the measured one and its dE/dP 7 meV per GPa, though a soft crystal's error per GPa can be many times that."}, "notes": ["The remaining notes are on the crystal's structure and ground state.", "In a wide-gap oxide of Ti, V, Nb, Ta, Mo or W, the gap in r²SCAN is typically 0 to 15% below the measured edge of absorption, by our tests."], "values": {"gap_slope_with_pressure_meV_per_GPa": 11.6, "gap_slope_with_log_volume_eV": -2.05, "least_direct_gap_slope_with_log_volume_eV": -2.26, "hydrostatic_bulk_modulus_GPa": 176}, "measured": ["Measured on MgTi2O5 (karrooite, pseudobrookite type, Cmcm): bulk modulus 165 GPa (ordered cations, isothermal, K' fixed at 4, high-pressure X-ray diffraction).", "Measured on MgTi2O5 (karrooite (pseudobrookite type), Cmcm): bulk modulus 165 GPa (ordered cations, K' fixed at 4, high-pressure X-ray diffraction)."], "structure": {"cell": {"a": 10.004, "b": 5.124, "c": 7, "beta": 110.33}, "sites": [["Mg", "4a", 0, 0, 0], ["Ti", "8f", 0.1343, 0.4843, 0.2216], ["O", "4e", 0, 0.2171, 0.25], ["O", "8f", 0.0864, 0.3518, 0.9458], ["O", "8f", 0.1942, 0.173, 0.6638]], "relaxed_in": "r²SCAN", "starting_structure": "a calculated one from the Open Quantum Materials Database"}, "ground_state": {"method": "r²SCAN", "program": "dft", "energy_above_hull_meV_per_atom": 23, "band_gap_eV": 3.16, "magnetic_order": "none"}, "notes_on_the_results": {"notes": ["With 2% less and more volume (steps of 0.02 in ln V), and the shape and atoms relaxed, the pressure changes by +3.69 and −3.36 GPa, which is a bulk modulus of 176 GPa. Each 1% of volume changes a by 0.26%, b by 0.40% and c by 0.35%, and the angles too.", "The r²SCAN gap changes by +42 meV when squeezed and by −40 meV when stretched, so dE/d ln V is −2.05 eV and dE/dP is 11.6 meV per GPa.", "The least direct gap changes by +46 meV when squeezed and by −45 meV when stretched, so its dE/d ln V is −2.26 eV and its dE/dP is 12.8 meV per GPa.", "The remaining notes are on the crystal's structure and ground state.", "The crystal lies 23 meV per atom above another structure of this formula, one from the Materials Project in space group Cmcm."]}, "run_times": {"this_property": ["r²SCAN relaxation in a fixed cell, 7 runs (16 atoms, 240 k-points): from 8 s (2 steps) to 22 s (6 steps) on 16 vCPUs, summing to 1.8 min.", "r²SCAN single point with band energies (16 atoms, 72 k-points, bands at 58 k-points): 16 s on 4 vCPUs (AMD EPYC).", "r²SCAN single point with band energies, 2 runs (16 atoms, 72 k-points): 7 s (bands at 65 k-points) and 8 s (bands at 68 k-points) on 16 vCPUs (AMD EPYC).", "Together these used 34 vCPU-minutes."]}}